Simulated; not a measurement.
{"formula": "CsHgCo2Br8", "space_group": "R-3", "property": "Bader charges", "method": {"name": "r²SCAN+U+rVV10 (U = 2.3 eV on Co), with Bader's analysis of the density", "program": "our DFT code", "known_error": "In our tests on over 100 crystals, our DFT code's and VASP's mean charges of an element differed by 0.01 e in the median, and by about 0.3 e at most, in perchlorates, where our DFT code's match a calculation with all the electrons."}, "notes": ["Sites are numbered by element in the order of the structure's list, and are given only where an element's atoms differ by 0.05 e or more.", "A Bader charge is not an oxidation state: in a salt it's usually smaller, and in an alloy it also counts how the atoms share the space.", "Our own script averages the atoms' charges, and gives any maximum of the density on a bond between two like atoms of a non-metal or metalloid to those atoms.", "Electrons between the atoms, as in an electride, count as an atom's unless the density has a maximum there.", "The values leave out spin–orbit coupling.", "The remaining notes are on the crystal's structure and ground state.", "r²SCAN+U+rVV10 can choose the wrong magnetic order, or give one to a crystal that really has none."], "caution": "The crystal's structure or ground state is in some doubt; see the notes after the results.", "values": {"mean_charges_e": {"Cs": 0.86, "Hg": 0.8, "Co": 1.09, "Br": -0.48}, "charges_of_unlike_sites_e": {"Br1": -0.52, "Br2": -0.47}, "mean_basin_volumes_Å3": {"Cs": 37.6, "Hg": 20.7, "Co": 13.6, "Br": 35.2}}, "structure": {"cell": {"a": 6.658, "c": 28.684}, "sites": [["Cs", "3a", 0, 0, 0], ["Hg", "3b", 0, 0, 0.5], ["Co", "6c", 0, 0, 0.2485], ["Br", "6c", 0, 0, 0.3311], ["Br", "18f", -0.0179, 0.3315, 0.4434]], "relaxed_in": "r²SCAN+U+rVV10 (U = 2.3 eV on Co)", "starting_structure": "a calculated one from the Alexandria database"}, "ground_state": {"method": "r²SCAN+U+rVV10", "program": "our DFT code", "energy_above_hull_meV_per_atom": 95, "magnetic_order": "antiferromagnetic"}, "notes_on_the_results": {"notes": ["The remaining notes are on the crystal's structure and ground state.", "The ground state's Fermi level lies about 0.1 eV below a gap of about 2.2 eV, with 2 holes between them for every 24 atoms.", "The crystal comes out as a metal with its U, which suits insulators: a U favours moments, and an order of charges or orbitals that would open a gap can be missed."]}, "run_times": {"this_property": ["Our DFT code, r²SCAN+U+rVV10 single point with Bader charges (24 atoms, 128 k-points, spin-polarised): 6.6 min on 16 vCPUs (Intel Xeon)."]}}